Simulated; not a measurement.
{"material": "amorphous Hf₀.₇Pr₀.₃O₁.₃₅N₀.₃₄ on GaN", "family": "amorphous insulators on GaN and silicon carbide", "design": {"channel": "GaN", "host": "Hf", "guest": "Pr", "share": 0.3, "nitrogen": 0.2}, "what": "one periodic stack of amorphous Hf₀.₇Pr₀.₃O₁.₃₅N₀.₃₄ and GaN(0001), with two interfaces", "formula": "Ga120Hf28Pr12H18N136O59", "method": "Quenched from the melt with the learned potential PET-MAD, and partly relaxed in r²SCAN (our DFT code) with the channel's inner planes held. The barriers use this stack's line-up, HSE06 edges for the channel, and dielectric-dependent PBE0 edges for the vibrating glass. The channel is two mirrored halves, whose backs are capped with hydrogen and face each other across a gap.", "check_against_measurements": {"summary": "Barriers for holes were compared with 18 photoemission values from three groups, mostly of simple oxides on GaN. A change of insulator within one group's values was 0.63 eV off, against 1.03 eV for predicting no change, but among the metal oxides alone it was hardly better than predicting no change. Barriers for electrons failed the same check (1.6 eV off, no better than no change), and oxynitrides, the interface's own dipole and the other properties are unchecked.", "properties": {"barrier for holes": {"bar": "missed, with an error in a change of 0.63 eV, where 0.5 was allowed and predicting no change gives 1.03", "least_change_taken_as_resolved": "0.65 eV"}}, "failed": {"barrier for electrons": "an error in a change of 1.63 eV, against a bar of 0.50 and 1.60 for predicting no change"}}, "known_limit": "Against 12 measured cases on GaN and SiC, ten of this method's conduction edges were within about 0.8 eV, as often high as low. MgO's was about 3 eV too low, and that of an oxide of Al and Ti 1.5 eV too high. So a change in the barrier for electrons between insulators was no better than predicting none. Where our DFT code holds a lanthanide's 4f shell in the core, it uses pslibrary's PAW files with an added f projector. That projector was set by agreement with VASP, so a repeat in VASP isn't wholly independent.", "caveats": ["The learned potential treated Pr as La. DFT has Pr with its 4f shell in the core, so the edges leave out any 4f levels.", "By our own rule, a cell is partly crystallised if its cations' strongest Bragg peak is over half a perfect crystal's. Glassy ones have 0.15 to 0.4 of it, and some lie between.", "The hybrid's gaps of these glasses can miss those of real films by about 2 eV either way. Silica's is 9.9 eV against a measured 8.9 (Afanas'ev and Stesmans, 2000), and MgO's barriers on GaN are 2.3 eV for holes and 0.1 for electrons, against a measured 1.2 and 2.8 (Supardan and colleagues, 2019)."], "against_photoemission": "This very pair wasn't compared. In the check's HfO₂ on GaN, the barrier for holes is 0.31 eV above the median of 2 series of measurements (whose values span 1.3 eV). Nitrogen moves the valence edge, and this design may miss by another amount.", "quench_ps": 13.8, "partly_crystallised": false, "strongest_bragg_peak_of_the_cations": 0.258, "barriers_ev": {"electrons": 1.624, "holes": -0.402}, "r2scan_gap_at_one_k_point_ev": 1.537, "largest_force_left_ev_angstrom": 0.546, "structure_from_learned_potential": {"lattice_angstrom": [[9.567, 5.524, 0.0], [-9.567, 5.524, 0.0], [0.0, 0.0, 46.701]], "sites_fractional": [["Ga", 0.0057, 0.5014, 0.6018], ["Ga", 0.1689, 0.8349, 0.6011], ["Ga", 0.0, 0.9984, 0.6026], ["Ga", 0.1698, 0.3317, 0.6018], ["Ga", 0.3333, 0.6656, 0.5996], ["Ga", 0.3431, 0.1727, 0.6005], ["Ga", 0.5032, 0.5045, 0.6009], ["Ga", 0.6715, 0.8389, 0.6041], ["Ga", 0.4993, 0.9987, 0.591], ["Ga", 0.6716, 0.339, 0.6025], ["Ga", 0.8365, 0.6689, 0.6017], ["Ga", 0.8435, 0.1745, 0.597], ["N", 0.1694, 0.6701, 0.5866], ["N", 0.3337, 0.0018, 0.5862], ["N", 0.1699, 0.1638, 0.5883], ["N", 0.3349, 0.4994, 0.5873], ["N", 0.5044, 0.8331, 0.5871], ["N", 0.5066, 0.3395, 0.5869], ["N", 0.6697, 0.673, 0.5885], ["N", 0.8355, 0.001, 0.5877], ["N", 0.6676, 0.1684, 0.5871], ["N", 0.8375, 0.5012, 0.5873], ["N", 0.0032, 0.835, 0.5876], ["N", 0.0097, 0.3398, 0.5855], ["Ga", 0.1661, 0.6667, 0.5452], ["Ga", 0.3304, 1.0, 0.5438], ["Ga", 0.1663, 0.1661, 0.5459], ["Ga", 0.3331, 0.4988, 0.5453], ["Ga", 0.501, 0.8305, 0.5442], ["Ga", 0.5013, 0.3346, 0.5453], ["Ga", 0.6674, 0.6675, 0.546], ["Ga", 0.8336, 0.9988, 0.5455], ["Ga", 0.6689, 0.1698, 0.544], ["Ga", 0.8344, 0.5005, 0.5457], ["Ga", 1.0, 0.8334, 0.5456], ["Ga", 0.0028, 0.3359, 0.5445], ["N", 0.0, 0.5, 0.5315], ["N", 0.1667, 0.8333, 0.5315], ["N", 0.0, 0.0, 0.5315], ["N", 0.1667, 0.3333, 0.5315], ["N", 0.3333, 0.6667, 0.5315], ["N", 0.3333, 0.1667, 0.5315], ["N", 0.5, 0.5, 0.5315], ["N", 0.6667, 0.8333, 0.5315], ["N", 0.5, 0.0, 0.5315], ["N", 0.6667, 0.3333, 0.5315], ["N", 0.8333, 0.6667, 0.5315], ["N", 0.8333, 0.1667, 0.5315], ["Ga", 0.0, 0.5, 0.4896], ["Ga", 0.1667, 0.8333, 0.4896], ["Ga", 0.0, 0.0, 0.4896], ["Ga", 0.1667, 0.3333, 0.4896], ["Ga", 0.3333, 0.6667, 0.4896], ["Ga", 0.3333, 0.1667, 0.4896], ["Ga", 0.5, 0.5, 0.4896], ["Ga", 0.6667, 0.8333, 0.4896], ["Ga", 0.5, 0.0, 0.4896], ["Ga", 0.6667, 0.3333, 0.4896], ["Ga", 0.8333, 0.6667, 0.4896], ["Ga", 0.8333, 0.1667, 0.4896], ["N", 0.1667, 0.6667, 0.4759], ["N", 0.3333, 1.0, 0.4759], ["N", 0.1667, 0.1667, 0.4759], ["N", 0.3333, 0.5, 0.4759], ["N", 0.5, 0.8333, 0.4759], ["N", 0.5, 0.3333, 0.4759], ["N", 0.6667, 0.6667, 0.4759], ["N", 0.8333, 1.0, 0.4759], ["N", 0.6667, 0.1667, 0.4759], ["N", 0.8333, 0.5, 0.4759], ["N", 0.0, 0.8333, 0.4759], ["N", 1.0, 0.3333, 0.4759], ["Ga", 0.1667, 0.6667, 0.434], ["Ga", 0.3333, 1.0, 0.434], ["Ga", 0.1667, 0.1667, 0.434], ["Ga", 0.3333, 0.5, 0.434], ["Ga", 0.5, 0.8333, 0.434], ["Ga", 0.5, 0.3333, 0.434], ["Ga", 0.6667, 0.6667, 0.434], ["Ga", 0.8333, 1.0, 0.434], ["Ga", 0.6667, 0.1667, 0.434], ["Ga", 0.8333, 0.5, 0.434], ["Ga", 0.0, 0.8333, 0.434], ["Ga", 1.0, 0.3333, 0.434], ["N", 0.0, 0.5, 0.4202], ["N", 0.1667, 0.8333, 0.4202], ["N", 0.0, 0.0, 0.4202], ["N", 0.1667, 0.3333, 0.4202], ["N", 0.3333, 0.6667, 0.4202], ["N", 0.3333, 0.1667, 0.4202], ["N", 0.5, 0.5, 0.4202], ["N", 0.6667, 0.8333, 0.4202], ["N", 0.5, 0.0, 0.4202], ["N", 0.6667, 0.3333, 0.4202], ["N", 0.8333, 0.6667, 0.4202], ["N", 0.8333, 0.1667, 0.4202], ["Ga", 0.0, 0.5, 0.3783], ["Ga", 0.1667, 0.8333, 0.3783], ["Ga", 0.0, 0.0, 0.3783], ["Ga", 0.1667, 0.3333, 0.3783], ["Ga", 0.3333, 0.6667, 0.3783], ["Ga", 0.3333, 0.1667, 0.3783], ["Ga", 0.5, 0.5, 0.3783], ["Ga", 0.6667, 0.8333, 0.3783], ["Ga", 0.5, 0.0, 0.3783], ["Ga", 0.6667, 0.3333, 0.3783], ["Ga", 0.8333, 0.6667, 0.3783], ["Ga", 0.8333, 0.1667, 0.3783], ["N", 0.1667, 0.6667, 0.3646], ["N", 0.3333, 1.0, 0.3646], ["N", 0.1667, 0.1667, 0.3646], ["N", 0.3333, 0.5, 0.3646], ["N", 0.5, 0.8333, 0.3646], ["N", 0.5, 0.3333, 0.3646], ["N", 0.6667, 0.6667, 0.3646], ["N", 0.8333, 1.0, 0.3646], ["N", 0.6667, 0.1667, 0.3646], ["N", 0.8333, 0.5, 0.3646], ["N", 0.0, 0.8333, 0.3646], ["N", 1.0, 0.3333, 0.3646], ["H", 0.3333, 1.0, 0.3428], ["H", 0.1667, 0.1667, 0.3428], ["H", 0.3333, 0.5, 0.3428], ["H", 0.5, 0.8333, 0.3428], ["H", 0.6667, 0.6667, 0.3428], ["H", 0.6667, 0.1667, 0.3428], ["H", 0.8333, 0.5, 0.3428], ["H", 0.0, 0.8333, 0.3428], ["H", 1.0, 0.3333, 0.3428], ["Ga", 0.9998, 0.498, 0.9983], ["Ga", 0.1664, 0.8324, 0.9997], ["Ga", 0.9921, 0.9996, 0.9969], ["Ga", 0.1662, 0.3314, 0.0028], ["Ga", 0.3259, 0.6631, 0.0017], ["Ga", 0.3263, 0.1652, 0.9987], ["Ga", 0.4969, 0.5033, 0.9992], ["Ga", 0.6596, 0.8349, 0.0039], ["Ga", 0.4994, 0.0042, 0.0016], ["Ga", 0.6612, 0.3344, 0.9986], ["Ga", 0.8311, 0.668, 0.0081], ["Ga", 0.8289, 0.1671, 0.0008], ["N", 0.16, 0.664, 0.0141], ["N", 0.3299, 0.0016, 0.0138], ["N", 0.159, 0.16, 0.014], ["N", 0.3327, 0.5001, 0.0151], ["N", 0.491, 0.8328, 0.015], ["N", 0.4955, 0.3348, 0.0123], ["N", 0.6639, 0.6678, 0.0147], ["N", 0.8301, 0.0005, 0.0142], ["N", 0.6654, 0.172, 0.0144], ["N", 0.832, 0.4995, 0.0126], ["N", 0.999, 0.8365, 0.0127], ["N", 0.9969, 0.3323, 0.0137], ["Ga", 0.1656, 0.6661, 0.0557], ["Ga", 0.3331, 0.0008, 0.0554], ["Ga", 0.166, 0.1652, 0.0555], ["Ga", 0.3337, 0.5001, 0.0563], ["Ga", 0.498, 0.8334, 0.0565], ["Ga", 0.4991, 0.3331, 0.0548], ["Ga", 0.6643, 0.6661, 0.0571], ["Ga", 0.8346, 0.0011, 0.0558], ["Ga", 0.6667, 0.1674, 0.0559], ["Ga", 0.8334, 0.4974, 0.0559], ["Ga", 0.0026, 0.8367, 0.0559], ["Ga", 0.9996, 0.3333, 0.0557], ["N", 0.0, 0.5, 0.0693], ["N", 0.1667, 0.8333, 0.0693], ["N", 0.0, 0.0, 0.0693], ["N", 0.1667, 0.3333, 0.0693], ["N", 0.3333, 0.6667, 0.0693], ["N", 0.3333, 0.1667, 0.0693], ["N", 0.5, 0.5, 0.0693], ["N", 0.6667, 0.8333, 0.0693], ["N", 0.5, 0.0, 0.0693], ["N", 0.6667, 0.3333, 0.0693], ["N", 0.8333, 0.6667, 0.0693], ["N", 0.8333, 0.1667, 0.0693], ["Ga", 0.0, 0.5, 0.1112], ["Ga", 0.1667, 0.8333, 0.1112], ["Ga", 0.0, 0.0, 0.1112], ["Ga", 0.1667, 0.3333, 0.1112], ["Ga", 0.3333, 0.6667, 0.1112], ["Ga", 0.3333, 0.1667, 0.1112], ["Ga", 0.5, 0.5, 0.1112], ["Ga", 0.6667, 0.8333, 0.1112], ["Ga", 0.5, 0.0, 0.1112], ["Ga", 0.6667, 0.3333, 0.1112], ["Ga", 0.8333, 0.6667, 0.1112], ["Ga", 0.8333, 0.1667, 0.1112], ["N", 0.1667, 0.6667, 0.1249], ["N", 0.3333, 1.0, 0.1249], ["N", 0.1667, 0.1667, 0.1249], ["N", 0.3333, 0.5, 0.1249], ["N", 0.5, 0.8333, 0.1249], ["N", 0.5, 0.3333, 0.1249], ["N", 0.6667, 0.6667, 0.1249], ["N", 0.8333, 1.0, 0.1249], ["N", 0.6667, 0.1667, 0.1249], ["N", 0.8333, 0.5, 0.1249], ["N", 0.0, 0.8333, 0.1249], ["N", 1.0, 0.3333, 0.1249], ["Ga", 0.1667, 0.6667, 0.1668], ["Ga", 0.3333, 1.0, 0.1668], ["Ga", 0.1667, 0.1667, 0.1668], ["Ga", 0.3333, 0.5, 0.1668], ["Ga", 0.5, 0.8333, 0.1668], ["Ga", 0.5, 0.3333, 0.1668], ["Ga", 0.6667, 0.6667, 0.1668], ["Ga", 0.8333, 1.0, 0.1668], ["Ga", 0.6667, 0.1667, 0.1668], ["Ga", 0.8333, 0.5, 0.1668], ["Ga", 0.0, 0.8333, 0.1668], ["Ga", 1.0, 0.3333, 0.1668], ["N", 0.0, 0.5, 0.1805], ["N", 0.1667, 0.8333, 0.1805], ["N", 0.0, 0.0, 0.1805], ["N", 0.1667, 0.3333, 0.1805], ["N", 0.3333, 0.6667, 0.1805], ["N", 0.3333, 0.1667, 0.1805], ["N", 0.5, 0.5, 0.1805], ["N", 0.6667, 0.8333, 0.1805], ["N", 0.5, 0.0, 0.1805], ["N", 0.6667, 0.3333, 0.1805], ["N", 0.8333, 0.6667, 0.1805], ["N", 0.8333, 0.1667, 0.1805], ["Ga", 0.0, 0.5, 0.2224], ["Ga", 0.1667, 0.8333, 0.2224], ["Ga", 0.0, 0.0, 0.2224], ["Ga", 0.1667, 0.3333, 0.2224], ["Ga", 0.3333, 0.6667, 0.2224], ["Ga", 0.3333, 0.1667, 0.2224], ["Ga", 0.5, 0.5, 0.2224], ["Ga", 0.6667, 0.8333, 0.2224], ["Ga", 0.5, 0.0, 0.2224], ["Ga", 0.6667, 0.3333, 0.2224], ["Ga", 0.8333, 0.6667, 0.2224], ["Ga", 0.8333, 0.1667, 0.2224], ["N", 0.1667, 0.6667, 0.2362], ["N", 0.3333, 1.0, 0.2362], ["N", 0.1667, 0.1667, 0.2362], ["N", 0.3333, 0.5, 0.2362], ["N", 0.5, 0.8333, 0.2362], ["N", 0.5, 0.3333, 0.2362], ["N", 0.6667, 0.6667, 0.2362], ["N", 0.8333, 1.0, 0.2362], ["N", 0.6667, 0.1667, 0.2362], ["N", 0.8333, 0.5, 0.2362], ["N", 0.0, 0.8333, 0.2362], ["N", 1.0, 0.3333, 0.2362], ["H", 0.3333, 1.0, 0.258], ["H", 0.1667, 0.1667, 0.258], ["H", 0.3333, 0.5, 0.258], ["H", 0.5, 0.8333, 0.258], ["H", 0.6667, 0.6667, 0.258], ["H", 0.6667, 0.1667, 0.258], ["H", 0.8333, 0.5, 0.258], ["H", 0.0, 0.8333, 0.258], ["H", 1.0, 0.3333, 0.258], ["O", 0.5188, 0.5421, 0.9605], ["Pr", 0.9065, 0.5693, 0.9202], ["Hf", 0.7543, 0.3939, 0.7246], ["O", 0.1786, 0.8256, 0.961], ["Hf", 0.4354, 0.9639, 0.7228], ["O", 0.929, 0.0615, 0.771], ["O", 0.5076, 0.0311, 0.9623], ["O", 0.5837, 0.1423, 0.7057], ["O", 0.1459, 0.6365, 0.7393], ["O", 0.094, 0.5431, 0.9034], ["N", 0.5939, 0.7546, 0.8494], ["O", 0.8514, 0.3496, 0.6904], ["O", 0.8997, 0.5514, 0.8058], ["O", 0.4176, 0.9712, 0.8554], ["N", 0.6757, 0.3388, 0.6433], ["Pr", 0.8219, 0.1212, 0.7309], ["O", 0.3799, 0.1785, 0.6395], ["N", 0.7081, 0.721, 0.7663], ["Hf", 0.34, 0.9247, 0.9357], ["O", 0.7357, 0.2495, 0.8485], ["O", 0.9819, 0.9725, 0.6422], ["N", 0.6759, 0.5239, 0.9], ["N", 0.878, 0.5939, 0.7416], ["Hf", 0.7844, 0.9748, 0.9392], ["Hf", 0.8524, 0.5186, 0.6621], ["N", 0.5956, 0.9622, 0.7487], ["N", 0.6611, 0.7873, 0.7067], ["Pr", 0.2578, 0.727, 0.8723], ["Hf", 0.4821, 0.6843, 0.9369], ["Hf", 0.3377, 0.0765, 0.8781], ["O", 0.5899, 0.3245, 0.7515], ["O", 0.2395, 0.1799, 0.7858], ["Hf", 0.999, 0.0085, 0.8474], ["O", 0.2095, 0.7028, 0.7958], ["O", 0.2104, 0.0733, 0.8456], ["Pr", 0.9791, 0.3351, 0.8676], ["O", 0.908, 0.8236, 0.8733], ["Hf", 0.5627, 0.7671, 0.749], ["O", 0.0068, 0.4849, 0.9589], ["Hf", 0.8332, 0.9133, 0.6738], ["O", 0.3133, 0.6346, 0.9625], ["Hf", 0.5951, 0.6513, 0.8132], ["O", 0.2456, 0.1658, 0.9034], ["O", 0.7731, 0.3379, 0.9044], ["Pr", 0.3533, 0.2109, 0.7392], ["Hf", 0.0982, 0.2379, 0.7826], ["O", 0.4683, 0.2879, 0.8649], ["Hf", 0.1932, 0.6929, 0.6628], ["O", 0.3636, 0.2707, 0.6919], ["Hf", 0.7575, 0.6742, 0.7208], ["O", 0.6667, 0.3456, 0.9588], ["O", 0.8556, 0.211, 0.6353], ["Hf", 0.9892, 0.5393, 0.7704], ["O", 0.1304, 0.7924, 0.843], ["O", 0.1531, 0.3067, 0.6409], ["O", 0.1807, 0.3306, 0.9635], ["O", 0.8825, 0.081, 0.8627], ["Hf", 0.7022, 0.6997, 0.8782], ["O", 0.0781, 0.8553, 0.7659], ["O", 0.7118, 0.0608, 0.9106], ["O", 0.1371, 0.4437, 0.7796], ["Pr", 0.6625, 0.1266, 0.6608], ["Hf", 0.1372, 0.1648, 0.9373], ["O", 0.0576, 0.275, 0.9147], ["Hf", 0.5174, 0.3618, 0.6631], ["O", 0.4782, 0.7235, 0.7912], ["O", 0.4949, 0.501, 0.6412], ["O", 0.6683, 0.8562, 0.6446], ["O", 0.1967, 0.8499, 0.6408], ["Hf", 0.0139, 0.3237, 0.6635], ["N", 0.6841, 0.4956, 0.6941], ["Pr", 0.4711, 0.6575, 0.6752], ["O", 0.0307, 0.6643, 0.6873], ["Hf", 0.6687, 0.1903, 0.935], ["O", 0.1763, 0.4891, 0.6885], ["N", 0.4071, 0.4728, 0.8147], ["N", 0.0233, 0.5086, 0.6425], ["O", 0.7973, 0.146, 0.9614], ["Pr", 0.4727, 0.3663, 0.9252], ["Hf", 0.9304, 0.6833, 0.8367], ["Pr", 0.6407, 0.9939, 0.8642], ["O", 0.9033, 0.5423, 0.8676], ["O", 0.3044, 0.166, 0.9595], ["Hf", 0.1565, 0.4647, 0.9355], ["O", 0.4797, 0.1257, 0.9132], ["Hf", 0.1979, 0.4886, 0.7302], ["O", 0.6358, 0.8409, 0.9649], ["Pr", 0.191, 0.0474, 0.6693], ["O", 0.8352, 0.6617, 0.6407], ["N", 0.2518, 0.9699, 0.7127], ["Pr", 0.629, 0.1968, 0.7845], ["Pr", 0.2583, 0.9289, 0.8022], ["O", 0.2233, 0.8961, 0.9006], ["O", 0.3984, 0.5904, 0.7315], ["O", 0.4063, 0.0402, 0.7621], ["Hf", 0.6888, 0.395, 0.8664], ["O", 0.3504, 0.5146, 0.9152], ["N", 0.9165, 0.859, 0.8167], ["Hf", 0.9103, 0.8708, 0.7747], ["O", 0.1539, 0.2895, 0.7398], ["O", 0.0987, 0.2189, 0.8263], ["Hf", 0.0746, 0.7849, 0.7231], ["O", 0.3714, 0.804, 0.6921], ["O", 0.7, 0.5701, 0.8412], ["Hf", 0.2824, 0.5775, 0.8072], ["O", 0.4671, 0.2064, 0.8108], ["N", 0.935, 0.8447, 0.7062], ["O", 0.3393, 0.6773, 0.6387], ["N", 0.9682, 0.0005, 0.9558], ["O", 0.4096, 0.8081, 0.9169], ["N", 0.8582, 0.3346, 0.7566], ["Hf", 0.3452, 0.2722, 0.8252], ["O", 0.6724, 0.7947, 0.913], ["O", 0.1849, 0.5245, 0.8447], ["N", 0.8871, 0.1094, 0.6847]]}, "structure_after_r2scan": {"lattice_angstrom": [[9.567, 5.524, 0.0], [-9.567, 5.524, 0.0], [0.0, 0.0, 46.701]], "sites_fractional": [["Ga", 0.0057, 0.4981, 0.6021], ["Ga", 0.1687, 0.8315, 0.6015], ["Ga", 0.0005, 0.9961, 0.6026], ["Ga", 0.1694, 0.3295, 0.6017], ["Ga", 0.3331, 0.6631, 0.5999], ["Ga", 0.3413, 0.1695, 0.6003], ["Ga", 0.5025, 0.501, 0.6015], ["Ga", 0.6713, 0.837, 0.6038], ["Ga", 0.499, 0.9971, 0.5914], ["Ga", 0.6706, 0.3349, 0.6029], ["Ga", 0.8365, 0.6654, 0.6018], ["Ga", 0.8443, 0.1726, 0.5968], ["N", 0.1697, 0.668, 0.5867], ["N", 0.3329, 0.9989, 0.586], ["N", 0.1692, 0.1618, 0.5879], ["N", 0.3356, 0.4975, 0.5873], ["N", 0.5039, 0.8314, 0.587], ["N", 0.5058, 0.3368, 0.5869], ["N", 0.6692, 0.6701, 0.5886], ["N", 0.8361, 0.9989, 0.5874], ["N", 0.6681, 0.1657, 0.5867], ["N", 0.8371, 0.4981, 0.5873], ["N", 0.0031, 0.8321, 0.5875], ["N", 0.0106, 0.338, 0.5851], ["Ga", 0.166, 0.6664, 0.5455], ["Ga", 0.3303, 0.9997, 0.5441], ["Ga", 0.1661, 0.1659, 0.546], ["Ga", 0.3332, 0.4985, 0.5456], ["Ga", 0.5009, 0.8304, 0.5445], ["Ga", 0.5013, 0.3346, 0.5455], ["Ga", 0.6672, 0.667, 0.5463], ["Ga", 0.8338, 0.9986, 0.5456], ["Ga", 0.6687, 0.1696, 0.5443], ["Ga", 0.8344, 0.5001, 0.546], ["Ga", 0.0, 0.833, 0.5459], ["Ga", 0.0031, 0.336, 0.5446], ["N", 0.0, 0.5, 0.5315], ["N", 0.1667, 0.8333, 0.5315], ["N", 0.0, 0.0, 0.5315], ["N", 0.1667, 0.3333, 0.5315], ["N", 0.3333, 0.6667, 0.5315], ["N", 0.3333, 0.1667, 0.5315], ["N", 0.5, 0.5, 0.5315], ["N", 0.6667, 0.8333, 0.5315], ["N", 0.5, 0.0, 0.5315], ["N", 0.6667, 0.3333, 0.5315], ["N", 0.8333, 0.6667, 0.5315], ["N", 0.8333, 0.1667, 0.5315], ["Ga", 0.0, 0.5, 0.4896], ["Ga", 0.1667, 0.8333, 0.4896], ["Ga", 0.0, 0.0, 0.4896], ["Ga", 0.1667, 0.3333, 0.4896], ["Ga", 0.3333, 0.6667, 0.4896], ["Ga", 0.3333, 0.1667, 0.4896], ["Ga", 0.5, 0.5, 0.4896], ["Ga", 0.6667, 0.8333, 0.4896], ["Ga", 0.5, 0.0, 0.4896], ["Ga", 0.6667, 0.3333, 0.4896], ["Ga", 0.8333, 0.6667, 0.4896], ["Ga", 0.8333, 0.1667, 0.4896], ["N", 0.1667, 0.6667, 0.4759], ["N", 0.3333, 1.0, 0.4759], ["N", 0.1667, 0.1667, 0.4759], ["N", 0.3333, 0.5, 0.4759], ["N", 0.5, 0.8333, 0.4759], ["N", 0.5, 0.3333, 0.4759], ["N", 0.6667, 0.6667, 0.4759], ["N", 0.8333, 1.0, 0.4759], ["N", 0.6667, 0.1667, 0.4759], ["N", 0.8333, 0.5, 0.4759], ["N", 0.0, 0.8333, 0.4759], ["N", 1.0, 0.3333, 0.4759], ["Ga", 0.1667, 0.6667, 0.434], ["Ga", 0.3333, 1.0, 0.434], ["Ga", 0.1667, 0.1667, 0.434], ["Ga", 0.3333, 0.5, 0.434], ["Ga", 0.5, 0.8333, 0.434], ["Ga", 0.5, 0.3333, 0.434], ["Ga", 0.6667, 0.6667, 0.434], ["Ga", 0.8333, 1.0, 0.434], ["Ga", 0.6667, 0.1667, 0.434], ["Ga", 0.8333, 0.5, 0.434], ["Ga", 0.0, 0.8333, 0.434], ["Ga", 1.0, 0.3333, 0.434], ["N", 0.0, 0.5, 0.4202], ["N", 0.1667, 0.8333, 0.4202], ["N", 0.0, 0.0, 0.4202], ["N", 0.1667, 0.3333, 0.4202], ["N", 0.3333, 0.6667, 0.4202], ["N", 0.3333, 0.1667, 0.4202], ["N", 0.5, 0.5, 0.4202], ["N", 0.6667, 0.8333, 0.4202], ["N", 0.5, 0.0, 0.4202], ["N", 0.6667, 0.3333, 0.4202], ["N", 0.8333, 0.6667, 0.4202], ["N", 0.8333, 0.1667, 0.4202], ["Ga", 0.0, 0.5, 0.3783], ["Ga", 0.1667, 0.8333, 0.3783], ["Ga", 0.0, 0.0, 0.3783], ["Ga", 0.1667, 0.3333, 0.3783], ["Ga", 0.3333, 0.6667, 0.3783], ["Ga", 0.3333, 0.1667, 0.3783], ["Ga", 0.5, 0.5, 0.3783], ["Ga", 0.6667, 0.8333, 0.3783], ["Ga", 0.5, 0.0, 0.3783], ["Ga", 0.6667, 0.3333, 0.3783], ["Ga", 0.8333, 0.6667, 0.3783], ["Ga", 0.8333, 0.1667, 0.3783], ["N", 0.1667, 0.6667, 0.3646], ["N", 0.3333, 1.0, 0.3646], ["N", 0.1667, 0.1667, 0.3646], ["N", 0.3333, 0.5, 0.3646], ["N", 0.5, 0.8333, 0.3646], ["N", 0.5, 0.3333, 0.3646], ["N", 0.6667, 0.6667, 0.3646], ["N", 0.8333, 1.0, 0.3646], ["N", 0.6667, 0.1667, 0.3646], ["N", 0.8333, 0.5, 0.3646], ["N", 0.0, 0.8333, 0.3646], ["N", 1.0, 0.3333, 0.3646], ["H", 0.3333, 1.0, 0.3428], ["H", 0.1667, 0.1667, 0.3428], ["H", 0.3333, 0.5, 0.3428], ["H", 0.5, 0.8333, 0.3428], ["H", 0.6667, 0.6667, 0.3428], ["H", 0.6667, 0.1667, 0.3428], ["H", 0.8333, 0.5, 0.3428], ["H", 0.0, 0.8333, 0.3428], ["H", 1.0, 0.3333, 0.3428], ["Ga", 0.9995, 0.4983, 0.9973], ["Ga", 0.1667, 0.8328, 0.9987], ["Ga", 0.9913, 0.9992, 0.9965], ["Ga", 0.164, 0.3315, 0.0027], ["Ga", 0.3265, 0.6641, 0.0002], ["Ga", 0.3259, 0.1675, 0.999], ["Ga", 0.4968, 0.5021, 0.9987], ["Ga", 0.6593, 0.8348, 0.0027], ["Ga", 0.4968, 0.0022, 0.0008], ["Ga", 0.6593, 0.3331, 0.9982], ["Ga", 0.8307, 0.6679, 0.0071], ["Ga", 0.8274, 0.1659, 0.9999], ["N", 0.1606, 0.664, 0.0136], ["N", 0.3292, 0.0022, 0.0135], ["N", 0.1574, 0.1605, 0.0142], ["N", 0.3324, 0.5011, 0.0143], ["N", 0.4912, 0.8324, 0.0145], ["N", 0.4958, 0.3354, 0.0129], ["N", 0.6636, 0.6681, 0.0144], ["N", 0.829, 1.0, 0.014], ["N", 0.6634, 0.1702, 0.0139], ["N", 0.8311, 0.4991, 0.0122], ["N", 0.9992, 0.8361, 0.0125], ["N", 0.9944, 0.3323, 0.0136], ["Ga", 0.1658, 0.6661, 0.0551], ["Ga", 0.333, 0.0008, 0.0551], ["Ga", 0.1655, 0.1652, 0.0554], ["Ga", 0.3337, 0.5006, 0.0557], ["Ga", 0.4978, 0.8333, 0.0559], ["Ga", 0.4991, 0.3333, 0.0547], ["Ga", 0.6644, 0.6663, 0.0565], ["Ga", 0.8343, 0.001, 0.0554], ["Ga", 0.6663, 0.167, 0.0554], ["Ga", 0.8334, 0.4975, 0.0555], ["Ga", 0.0026, 0.8366, 0.0555], ["Ga", 0.9989, 0.3332, 0.0553], ["N", 0.0, 0.5, 0.0693], ["N", 0.1667, 0.8333, 0.0693], ["N", 0.0, 0.0, 0.0693], ["N", 0.1667, 0.3333, 0.0693], ["N", 0.3333, 0.6667, 0.0693], ["N", 0.3333, 0.1667, 0.0693], ["N", 0.5, 0.5, 0.0693], ["N", 0.6667, 0.8333, 0.0693], ["N", 0.5, 0.0, 0.0693], ["N", 0.6667, 0.3333, 0.0693], ["N", 0.8333, 0.6667, 0.0693], ["N", 0.8333, 0.1667, 0.0693], ["Ga", 0.0, 0.5, 0.1112], ["Ga", 0.1667, 0.8333, 0.1112], ["Ga", 0.0, 0.0, 0.1112], ["Ga", 0.1667, 0.3333, 0.1112], ["Ga", 0.3333, 0.6667, 0.1112], ["Ga", 0.3333, 0.1667, 0.1112], ["Ga", 0.5, 0.5, 0.1112], ["Ga", 0.6667, 0.8333, 0.1112], ["Ga", 0.5, 0.0, 0.1112], ["Ga", 0.6667, 0.3333, 0.1112], ["Ga", 0.8333, 0.6667, 0.1112], ["Ga", 0.8333, 0.1667, 0.1112], ["N", 0.1667, 0.6667, 0.1249], ["N", 0.3333, 1.0, 0.1249], ["N", 0.1667, 0.1667, 0.1249], ["N", 0.3333, 0.5, 0.1249], ["N", 0.5, 0.8333, 0.1249], ["N", 0.5, 0.3333, 0.1249], ["N", 0.6667, 0.6667, 0.1249], ["N", 0.8333, 1.0, 0.1249], ["N", 0.6667, 0.1667, 0.1249], ["N", 0.8333, 0.5, 0.1249], ["N", 0.0, 0.8333, 0.1249], ["N", 1.0, 0.3333, 0.1249], ["Ga", 0.1667, 0.6667, 0.1668], ["Ga", 0.3333, 1.0, 0.1668], ["Ga", 0.1667, 0.1667, 0.1668], ["Ga", 0.3333, 0.5, 0.1668], ["Ga", 0.5, 0.8333, 0.1668], ["Ga", 0.5, 0.3333, 0.1668], ["Ga", 0.6667, 0.6667, 0.1668], ["Ga", 0.8333, 1.0, 0.1668], ["Ga", 0.6667, 0.1667, 0.1668], ["Ga", 0.8333, 0.5, 0.1668], ["Ga", 0.0, 0.8333, 0.1668], ["Ga", 1.0, 0.3333, 0.1668], ["N", 0.0, 0.5, 0.1805], ["N", 0.1667, 0.8333, 0.1805], ["N", 0.0, 0.0, 0.1805], ["N", 0.1667, 0.3333, 0.1805], ["N", 0.3333, 0.6667, 0.1805], ["N", 0.3333, 0.1667, 0.1805], ["N", 0.5, 0.5, 0.1805], ["N", 0.6667, 0.8333, 0.1805], ["N", 0.5, 0.0, 0.1805], ["N", 0.6667, 0.3333, 0.1805], ["N", 0.8333, 0.6667, 0.1805], ["N", 0.8333, 0.1667, 0.1805], ["Ga", 0.0, 0.5, 0.2224], ["Ga", 0.1667, 0.8333, 0.2224], ["Ga", 0.0, 0.0, 0.2224], ["Ga", 0.1667, 0.3333, 0.2224], ["Ga", 0.3333, 0.6667, 0.2224], ["Ga", 0.3333, 0.1667, 0.2224], ["Ga", 0.5, 0.5, 0.2224], ["Ga", 0.6667, 0.8333, 0.2224], ["Ga", 0.5, 0.0, 0.2224], ["Ga", 0.6667, 0.3333, 0.2224], ["Ga", 0.8333, 0.6667, 0.2224], ["Ga", 0.8333, 0.1667, 0.2224], ["N", 0.1667, 0.6667, 0.2362], ["N", 0.3333, 1.0, 0.2362], ["N", 0.1667, 0.1667, 0.2362], ["N", 0.3333, 0.5, 0.2362], ["N", 0.5, 0.8333, 0.2362], ["N", 0.5, 0.3333, 0.2362], ["N", 0.6667, 0.6667, 0.2362], ["N", 0.8333, 1.0, 0.2362], ["N", 0.6667, 0.1667, 0.2362], ["N", 0.8333, 0.5, 0.2362], ["N", 0.0, 0.8333, 0.2362], ["N", 1.0, 0.3333, 0.2362], ["H", 0.3333, 1.0, 0.258], ["H", 0.1667, 0.1667, 0.258], ["H", 0.3333, 0.5, 0.258], ["H", 0.5, 0.8333, 0.258], ["H", 0.6667, 0.6667, 0.258], ["H", 0.6667, 0.1667, 0.258], ["H", 0.8333, 0.5, 0.258], ["H", 0.0, 0.8333, 0.258], ["H", 1.0, 0.3333, 0.258], ["O", 0.5201, 0.5385, 0.9602], ["Pr", 0.9045, 0.5617, 0.918], ["Hf", 0.7314, 0.3656, 0.7227], ["O", 0.1783, 0.8243, 0.9603], ["Hf", 0.436, 0.9527, 0.7223], ["O", 0.9325, 0.0512, 0.7681], ["O", 0.4981, 0.0135, 0.9616], ["O", 0.5841, 0.1327, 0.7055], ["O", 0.1434, 0.626, 0.742], ["O", 0.0928, 0.5377, 0.9018], ["N", 0.5923, 0.7466, 0.8479], ["O", 0.8453, 0.3356, 0.689], ["O", 0.9207, 0.5622, 0.8037], ["O", 0.4063, 0.9657, 0.8551], ["N", 0.6719, 0.3283, 0.6432], ["Pr", 0.8255, 0.1081, 0.7305], ["O", 0.3729, 0.1685, 0.6388], ["N", 0.7152, 0.7136, 0.7627], ["Hf", 0.337, 0.8963, 0.9335], ["O", 0.729, 0.2284, 0.849], ["O", 0.983, 0.9666, 0.6416], ["N", 0.6746, 0.5131, 0.8993], ["N", 0.8677, 0.572, 0.7392], ["Hf", 0.783, 0.9697, 0.9377], ["Hf", 0.8512, 0.51, 0.6625], ["N", 0.5969, 0.9529, 0.7484], ["N", 0.6649, 0.7806, 0.7044], ["Pr", 0.2412, 0.7143, 0.8665], ["Hf", 0.4836, 0.6765, 0.9354], ["Hf", 0.3218, 0.0603, 0.8791], ["O", 0.5702, 0.2963, 0.75], ["O", 0.2309, 0.1749, 0.7884], ["Hf", 0.9819, 0.9938, 0.8472], ["O", 0.2792, 0.7347, 0.8118], ["O", 0.2006, 0.0785, 0.8461], ["Pr", 0.9701, 0.3135, 0.8676], ["O", 0.8981, 0.8034, 0.873], ["Hf", 0.5651, 0.7562, 0.7475], ["O", 0.0059, 0.4881, 0.958], ["Hf", 0.8316, 0.9045, 0.6733], ["O", 0.3187, 0.6508, 0.9604], ["Hf", 0.6013, 0.6449, 0.8125], ["O", 0.242, 0.1607, 0.9046], ["O", 0.7658, 0.3247, 0.9043], ["Pr", 0.3336, 0.1831, 0.7403], ["Hf", 0.089, 0.2295, 0.7837], ["O", 0.4672, 0.2713, 0.8653], ["Hf", 0.1937, 0.6866, 0.6635], ["O", 0.3576, 0.2529, 0.6925], ["Hf", 0.7585, 0.6638, 0.7191], ["O", 0.6563, 0.3357, 0.9586], ["O", 0.8616, 0.214, 0.6342], ["Hf", 0.9674, 0.5113, 0.7672], ["O", 0.1143, 0.8001, 0.8435], ["O", 0.154, 0.3059, 0.6404], ["O", 0.1674, 0.3312, 0.9639], ["O", 0.8725, 0.0546, 0.8694], ["Hf", 0.6945, 0.6861, 0.8778], ["O", 0.0793, 0.848, 0.7664], ["O", 0.6934, 0.0463, 0.9115], ["O", 0.1402, 0.4421, 0.7802], ["Pr", 0.6698, 0.1156, 0.6612], ["Hf", 0.1357, 0.1662, 0.9381], ["O", 0.0523, 0.2708, 0.9147], ["Hf", 0.5104, 0.3468, 0.6634], ["O", 0.4773, 0.6909, 0.7871], ["O", 0.4927, 0.4907, 0.6416], ["O", 0.6672, 0.857, 0.6437], ["O", 0.1978, 0.8441, 0.641], ["Hf", 0.0141, 0.3183, 0.6638], ["N", 0.6766, 0.4798, 0.6931], ["Pr", 0.4667, 0.6452, 0.6755], ["O", 0.0306, 0.652, 0.6879], ["Hf", 0.6577, 0.1783, 0.9351], ["O", 0.1751, 0.4833, 0.6892], ["N", 0.4111, 0.4621, 0.8165], ["N", 0.0238, 0.5047, 0.6423], ["O", 0.7924, 0.1395, 0.9609], ["Pr", 0.4695, 0.3573, 0.9247], ["Hf", 0.9192, 0.6723, 0.8361], ["Pr", 0.6235, 0.9732, 0.8655], ["O", 0.9008, 0.5256, 0.8656], ["O", 0.3062, 0.1843, 0.9607], ["Hf", 0.1538, 0.4631, 0.934], ["O", 0.465, 0.1059, 0.9138], ["Hf", 0.2025, 0.4823, 0.731], ["O", 0.6369, 0.8354, 0.9637], ["Pr", 0.1883, 0.0337, 0.6696], ["O", 0.8353, 0.6528, 0.6405], ["N", 0.2509, 0.9558, 0.7116], ["Pr", 0.6171, 0.1613, 0.7817], ["Pr", 0.2598, 0.9289, 0.8045], ["O", 0.2132, 0.8774, 0.9006], ["O", 0.4027, 0.5832, 0.7282], ["O", 0.3936, 0.0136, 0.7613], ["Hf", 0.6873, 0.3784, 0.8662], ["O", 0.3479, 0.4983, 0.9165], ["N", 0.8875, 0.8388, 0.8166], ["Hf", 0.9093, 0.8616, 0.7747], ["O", 0.1495, 0.2825, 0.7399], ["O", 0.0342, 0.1857, 0.825], ["Hf", 0.0742, 0.7765, 0.7237], ["O", 0.3745, 0.7946, 0.692], ["O", 0.6931, 0.5519, 0.8406], ["Hf", 0.2873, 0.5611, 0.8095], ["O", 0.4623, 0.1852, 0.8097], ["N", 0.9394, 0.8362, 0.7049], ["O", 0.3393, 0.6735, 0.6386], ["N", 0.9669, 0.9979, 0.9556], ["O", 0.4103, 0.7902, 0.9108], ["N", 0.8395, 0.3088, 0.7551], ["Hf", 0.3594, 0.2651, 0.8262], ["O", 0.671, 0.7873, 0.9119], ["O", 0.1755, 0.4927, 0.8454], ["N", 0.8847, 0.102, 0.683]]}, "definitions": "The barrier for holes is the channel's valence edge less the insulator's, and that for electrons is the insulator's conduction edge less the channel's. By our own rule, the glass's valence edge passes over one filled level for every 20 anions, which in oxides usually puts it 0.2 to 0.7 eV under the highest, and with nitrogen can put it further. Its conduction edge passes over up to as many empty levels that are spread over fewer than ten atoms.", "run_times": ["r²SCAN and HSE06 on the channel's crystal in our DFT code (4 atoms): 11 s on 16 vCPUs (Intel Xeon).", "melt, quench and vibrations of the glass with PET-MAD, 6 runs (99 atoms): 1,140 to 2,094 s each on 4 vCPUs (AMD EPYC).", "r²SCAN relaxation of the glass in our DFT code, 6 runs (99 atoms): 372 to 2,783 s each on 16 vCPUs (Intel Xeon).", "levels of the glass in our DFT code, once with HSE06 and twice with dielectric-dependent PBE0, 6 runs (99 atoms): 590 to 919 s each on 16 vCPUs (Intel Xeon).", "melt and quench of the insulator on the channel with PET-MAD, 10 runs (283 atoms): 913 to 1,667 s each on 16 vCPUs (AMD EPYC, Intel Xeon).", "r²SCAN relaxation of the stack in our DFT code, 10 runs (373 atoms): 559 to 2,962 s each on 16 vCPUs (Intel Xeon)."]}